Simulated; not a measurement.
{"material": "amorphous Zr₈₃W₁₇ oxide", "nominal_atomic_percent": {"O": 68.45, "W": 5.36, "Zr": 26.18}, "how_its_cells_were_made": "The learned potential PET-MAD-S 1.6 cooled 6 melts of about 99 atoms (starting temperature 3300 to 4000 K) at 73 to 88 K/ps, with its pressure corrected to DFT's, to 45% of their starting temperature, and then to 300 K in a few ps. VASP, in r²SCAN+rVV10 without spin, then relaxed each glass's atoms and volume at 0 K. Springs kept the hot anions from pairing. So fast a quench leaves more disorder than a real glass has, and the composition may really crystallise or unmix.", "cell": "Number 4 of 6. One cell's values scatter about the glass's.", "atoms_in_the_cell": {"O": 67, "W": 5, "Zr": 26}, "structure": {"method": "A learned potential's quench, last relaxed in r²SCAN+rVV10 by our DFT code.", "cubic_cell_side_angstrom": 10.868, "positions_angstrom": {"O": [[1.5, 6.23, 4.53], [7.54, 7.2, 7.33], [7.95, 3.87, 3.82], [6.48, 5.62, 2.85], [10.7, 5.91, 2.11], [8.84, 6.71, 5.11], [4.1, 4.38, 7.27], [2.38, 8.02, 8.46], [2.69, 2.07, 5.95], [10.4, 4.5, 10.36], [2.28, 10.16, 5.35], [7.83, 6.83, 10.27], [4.97, 10.63, 4.55], [5.86, 4.51, 0.58], [1.96, 0.23, 0.61], [4.61, 6.47, 0.07], [10.01, 2.72, 2.39], [7.41, 10.01, 5.94], [2.7, 1.2, 2.79], [8.3, 2.5, 9.63], [4.33, 3.07, 1.9], [4.47, 8.35, 3.92], [1.56, 5.38, 6.96], [9.33, 9.23, 8.16], [7.2, 10.83, 8.69], [9.53, 9.05, 4.1], [6.94, 4.43, 8.31], [1.58, 8.85, 2.93], [1.6, 10.85, 7.9], [4.62, 9.06, 9.75], [8.15, 1.11, 4.06], [0.35, 1.17, 4.31], [9.88, 4.88, 7.61], [2.5, 5.57, 1.86], [7.06, 9.88, 3.06], [10.44, 2.81, 6.18], [5.66, 5.85, 5.89], [10.81, 7.73, 6.52], [5.61, 1.2, 10.53], [8.21, 7.42, 2.07], [10.65, 10.24, 6.19], [3.53, 4.52, 4.32], [8.47, 5.02, 1.19], [3.39, 7.67, 6.0], [1.54, 2.83, 8.42], [10.18, 1.32, 8.27], [4.35, 3.38, 9.76], [7.87, 2.4, 6.3], [4.93, 6.77, 8.4], [5.68, 8.23, 1.51], [0.22, 10.04, 9.88], [8.39, 10.38, 0.44], [2.54, 8.07, 0.26], [4.59, 9.78, 7.07], [5.24, 1.5, 7.42], [2.13, 2.75, 0.47], [10.68, 10.61, 2.21], [0.05, 6.9, 9.37], [4.54, 10.66, 1.74], [5.51, 2.38, 4.19], [10.57, 1.63, 0.12], [3.36, 1.01, 9.45], [10.32, 4.71, 4.25], [7.33, 2.59, 1.18], [10.26, 8.29, 0.91], [2.59, 5.61, 9.79], [1.5, 3.43, 3.17]], "W": [[6.28, 5.99, 7.53], [5.37, 9.46, 2.74], [3.58, 7.61, 9.74], [3.86, 9.35, 5.52], [1.23, 5.23, 3.05]], "Zr": [[3.73, 1.4, 0.7], [5.28, 10.85, 8.81], [9.01, 3.04, 7.73], [6.6, 6.46, 0.91], [8.6, 5.77, 3.33], [3.57, 2.61, 7.86], [9.42, 2.56, 4.39], [9.65, 6.5, 0.1], [3.48, 2.52, 4.08], [9.25, 3.15, 0.59], [1.22, 1.12, 9.65], [6.71, 0.93, 5.39], [6.36, 2.99, 10.16], [6.29, 3.6, 2.63], [0.44, 9.94, 4.16], [0.86, 1.64, 2.0], [9.01, 10.79, 9.48], [3.69, 4.61, 0.37], [10.64, 5.82, 5.96], [8.86, 9.4, 2.07], [0.86, 5.11, 8.9], [3.37, 5.63, 5.91], [0.53, 9.05, 8.03], [1.13, 9.27, 1.06], [0.79, 1.21, 6.46], [8.83, 8.68, 6.14]]}}, "density": {"method": "The volume that VASP's r²SCAN+rVV10 gave after the learned potential's quench.", "known_error": "It was 4% from the measured density (root mean square) in 45 oxide glasses and dense films.", "g_per_cm3": 5.64}, "thermal_conductivity": {"method": "Calculated by the harmonic theory of Allen and Feldman, in r²SCAN+rVV10 without spin, by our plane-wave PAW DFT code. That relaxed the cell's atoms again at its volume, to 0.003 eV/Å, and found its force constants by perturbation theory, at 500 eV and Γ. They were interpolated to 4×4×4 wavevectors, with the long-ranged forces of the Born charges. A mode's diffusivity sums its couplings to the others by the heat flux, and we gave that sum's delta function a Gaussian's standard deviation of 1.1 meV, which is four spacings of the lower half of the modes. The modes have Bose–Einstein statistics, and the structure is frozen at every temperature. Anharmonicity, the long free paths of sound waves, any electrons' heat and a film's interfaces are left out.", "known_error": "It usually reads low, and it failed its check on films. For about 55 bulk oxide glasses at room temperature, it gave a median 0.8 of the measured value, and 0.65 to 1.1 for eight in ten. About a quarter of those were measured as diffusivities, which we multiplied by our own heat capacities. For 19 oxide and nitride films the median was 0.8 too, but that range was 0.5 to 1.6, and it predicted the changes between one laboratory's films no better than assuming none. In–Zn and In–Ga–Zn oxides read 0.45 to 0.75, and no oxide of Hf or Zr could be checked. Other temperatures are nearly unchecked, and the cold values can be much lower still, as Si₃N₄'s was at 100 K.", "at_300_k_w_per_m_k": 0.874, "along_x_y_and_z_at_300_k_w_per_m_k": [0.932, 0.801, 0.891], "by_temperature_w_per_m_k": {"100 K": 0.434, "150 K": 0.605, "200 K": 0.727, "250 K": 0.813, "300 K": 0.874, "400 K": 0.951, "500 K": 0.994, "600 K": 1.02}}, "dielectric_response": {"method": "Perturbation theory in r²SCAN+rVV10 by our DFT code, on a shifted 2×2×2 mesh, with the ions' part from the harmonic modes at Γ. One soft mode can dominate that part in a cell.", "known_error": "These weren't themselves checked against measurements. In 356 oxide cells both constants were a median 2% above those of a method in VASP, whose static constant erred by about 25% against measured oxides. That one was 1.6 to 1.8 times too high for five of nine films with much La or Zr, and only 0.4 to 0.6 of the four highest measured constants, those of Nb₂O₅, SrTa₂O₆, LaLuO₃ and a bismuth borate.", "electronic_dielectric_constant": 4.48, "static_dielectric_constant": 20.2, "mean_born_charges_e": {"O": -2.45, "W": 5.75, "Zr": 5.2}}, "run_times": ["r²SCAN+rVV10 relaxation, perturbation theory with a field and Allen–Feldman sums in our DFT code (98 atoms): 569 s on 16 vCPUs (AMD EPYC)."]}